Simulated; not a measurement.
{"formula": "Al2SnOBr6", "space_group": "P2_1/c", "property": "electric field gradients and quadrupole couplings", "method": {"name": "r²SCAN+rVV10", "program": "dft", "known_error": "In our tests on 74 crystals, 83 quadrupole couplings of various elements lay typically 10% from the measured ones, and within 25% four times in five, though small ones can be far off."}, "notes": ["The gradients are for atoms at rest. Vzz is the tensor's principal value of largest size. A coupling is the size of eQVzz/h, for the isotope's tabulated quadrupole moment Q (Stone, IAEA, INDC(NDS)-0833, 2021). A site's number counts its element's sites in the structure's order.", "Spin–orbit coupling is left out, which can move the gradients at and beside Sn. In our tests it moved some heavy elements' by next to nothing, and Bi's in Bi₂Se₃ by over half.", "The remaining notes are on the crystal's structure and ground state.", "The gap of a halide in r²SCAN+rVV10 is typically 25 to 35% too narrow, by our tests.", "With spin–orbit coupling a gap in r²SCAN+rVV10 is usually too narrow, so it needn't be nearer the real one than the gap without."], "caution": "Some of these results are doubtful; see the notes after them.", "structure": {"cell": {"a": 9.685, "b": 12.729, "c": 13.021, "beta": 131.79}, "sites": [["Al", "4e", 0.0486, 0.0106, 0.4265], ["Al", "4e", 0.3548, 0.6068, 0.2234], ["Sn", "4e", 0.2265, 0.5244, 0.7077], ["O", "4e", 0.138, 0.5529, 0.0838], ["Br", "4e", 0.0132, 0.1421, 0.0343], ["Br", "4e", 0.0653, 0.0955, 0.757], ["Br", "4e", 0.2538, 0.1297, 0.4665], ["Br", "4e", 0.297, 0.7201, 0.3258], ["Br", "4e", 0.4434, 0.5267, 0.6241], ["Br", "4e", 0.4859, 0.6753, 0.1435]], "relaxed_in": "r²SCAN+rVV10", "starting_structure": "a guess, made by putting other elements into another crystal's structure, and relaxing or resizing it with learned potentials"}, "values": {"sites": {"Al1": {"Vzz_1e21_V_per_m2": 1.84, "asymmetry": 0.84, "isotope": "27Al", "quadrupole_coupling_size_MHz": 6.54, "highest_NQR_line_MHz": 1.78}, "Al2": {"Vzz_1e21_V_per_m2": 1.5, "asymmetry": 0.7, "isotope": "27Al", "quadrupole_coupling_size_MHz": 5.32, "highest_NQR_line_MHz": 1.48}, "Sn": {"Vzz_1e21_V_per_m2": -10.1, "asymmetry": 0.55}, "O": {"Vzz_1e21_V_per_m2": -4.72, "asymmetry": 0.01, "isotope": "17O", "quadrupole_coupling_size_MHz": 2.92, "highest_NQR_line_MHz": 0.876}, "Br1": {"Vzz_1e21_V_per_m2": -23.5, "asymmetry": 0.42, "Vzz_axis": "at 90° to its shortest bond (to Sn)", "isotope": "79Br", "quadrupole_coupling_size_MHz": 175, "highest_NQR_line_MHz": 90.2}, "Br2": {"Vzz_1e21_V_per_m2": 24.2, "asymmetry": 0.44, "Vzz_axis": "towards a neighbouring Al", "isotope": "79Br", "quadrupole_coupling_size_MHz": 181, "highest_NQR_line_MHz": 93.3}, "Br3": {"Vzz_1e21_V_per_m2": 26.2, "asymmetry": 0.07, "Vzz_axis": "towards a neighbouring Al", "isotope": "79Br", "quadrupole_coupling_size_MHz": 196, "highest_NQR_line_MHz": 98.0}, "Br4": {"Vzz_1e21_V_per_m2": 25.2, "asymmetry": 0.4, "Vzz_axis": "towards a neighbouring Al", "isotope": "79Br", "quadrupole_coupling_size_MHz": 188, "highest_NQR_line_MHz": 96.4}, "Br5": {"Vzz_1e21_V_per_m2": -22.2, "asymmetry": 0.71, "Vzz_axis": "at 90° to its shortest bond (to Al)", "isotope": "79Br", "quadrupole_coupling_size_MHz": 166, "highest_NQR_line_MHz": 89.5}, "Br6": {"Vzz_1e21_V_per_m2": 22.8, "asymmetry": 0.42, "Vzz_axis": "towards a neighbouring Al", "isotope": "79Br", "quadrupole_coupling_size_MHz": 170, "highest_NQR_line_MHz": 87.5}}}, "ground_state": {"method": "r²SCAN+rVV10", "program": "dft", "energy_above_hull_meV_per_atom": 1, "magnetic_order": "none"}, "notes_on_the_results": {"notes": ["By Löwdin's projections, Br2's p orbital along the axis of Vzz holds 1.64 electrons, and the two across it 1.86 each on average; Br3's p orbital along the axis of Vzz holds 1.63 electrons, and the two across it 1.88 each on average; Br4's p orbital along the axis of Vzz holds 1.63 electrons, and the two across it 1.88 each on average. These counts move charge from anions to cations, so they compare only between sites with like neighbours, and to about 0.03 electron. In our tests such counts followed large changes of a gradient, but not always those of about 10%.", "Where the asymmetry is near 1, Vzz's sign and axis say little.", "The remaining notes are on the crystal's structure and ground state.", "The ground state's band edges weren't searched for again with spin–orbit coupling, so its gap with that may be too wide."]}, "run_times": {"this_property": ["r²SCAN+rVV10 single point with electric field gradients (40 atoms, 36 k-points): 29 s on 16 vCPUs (Intel Xeon).", "r²SCAN+rVV10 single point (40 atoms, 36 k-points): 40 s on 16 vCPUs (Intel Xeon).", "Together these used 18 vCPU-minutes."]}}